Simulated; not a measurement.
{"formula": "NbFe5Al4", "space_group": "P4/mmm", "property": "relaxed structure and formation energy", "method": {"name": "r²SCAN", "program": "dft", "known_error": "On magnetic metals in our tests, it missed measured formation enthalpies by 0.08 eV per atom and volumes by 2% on average. Its competing phases and elements may have used any of our builds. Put on one zero, their energies agreed within 0.13 meV per atom in nine of ten, but about one magnetic run in fifty ended in another state."}, "notes": ["A learned potential took the relaxation's first steps, and DFT finished it. No distortion of lower symmetry was looked for, except any that an order of spins or orbitals brings, so the crystal may be unstable against one.", "The hull is built from a list of measured and predicted phases of these elements, in the same method. Most of those were relaxed by a learned potential and then loosely by DFT, which in a few left the potential's cell as it was.", "In our tests the cohesive energies of 22 transition metals missed by 0.4 eV per atom on average, and a compound carries its elements' errors in proportion.", "The states at the Fermi level are averaged over about 0.1 eV.", "A label such as Fe1 counts that element's sites, in the structure's order.", "The formation energy is relative to bcc Nb, ferromagnetic bcc Fe and fcc Al.", "Our list of phases has no other structure of this formula, so none was compared.", "r²SCAN puts the magnetic metals Cr, Fe and Co too low in energy beside many of their compounds, so one that has been made can seem unstable, most of all where that element is among its competing phases. In our tests, the formation energies of CoSb, Co₂P, Zr₂Co, HfCo₂, FeGe, FeSi and Cr₃Si lay about 0.1 to 0.2 eV per atom above measured ones, but those of Pt's alloys with Cr or Fe (CrPt₃, FePt, FePt₃ and Fe₃Pt) lay about as far below.", "r²SCAN can give a metal moments that are too large, or that the real one lacks, and can choose the wrong order."], "caution": "Some of these results are doubtful; see the notes after them.", "values": {"formation_energy_eV_per_atom": -0.157, "energy_above_hull_meV_per_atom": 131, "cohesive_energy_eV_per_atom": 4.57, "band_gap_eV": 0.0, "states_at_fermi_level_per_eV_per_atom": 0.37, "unenhanced_sommerfeld_coefficient_mJ_per_K2_per_mol_of_atoms": 0.87, "density_g_per_cm3": 6.19, "volume_Å3_per_atom": 12.87, "magnetic_order": "antiferromagnetic", "kind_of_order_is_decided_in_this_method": true, "net_moment_μB_per_formula_unit": 0.0, "dimensions_of_bonding": 3, "is_polar": false, "nearest_neighbours_Å": {"Fe–Al": 2.51, "Nb–Fe": 2.62}, "neighbours": {"Nb": "8 Fe at 2.62 Å, 2 Al at 2.89 Å and 4 Nb at 3.04 Å", "Fe1": "8 Al at 2.54 Å and 2 Fe at 2.63 Å", "Fe2": "4 Al at 2.56 Å, 4 Nb at 2.62 Å and 6 Fe (1 at 2.83, 1 at 3.01 and 4 at 3.04 Å)", "Fe3": "8 Al (4 at 2.51 and 4 at 2.59 Å) and 2 Fe at 2.63 and 2.83 Å", "Al1": "8 Fe (4 at 2.56 and 4 at 2.59 Å), 1 Al at 2.73 Å and 1 Nb at 2.89 Å", "Al2": "8 Fe (4 at 2.51 and 4 at 2.54 Å) and 2 Al at 2.69 and 2.73 Å"}, "lowest_mixture_of_other_formulas": [{"formula": "Fe2Al", "space_group": "P-3m1", "share_of_atoms": 0.686, "formation_energy_eV_per_atom": -0.227, "structure_is_from": "Alexandria"}, {"formula": "Nb2FeAl3", "space_group": "P6_3/mmc", "share_of_atoms": 0.257, "formation_energy_eV_per_atom": -0.408, "structure_is_from": "Alexandria"}, {"formula": "NbAl3", "space_group": "I4/mmm", "share_of_atoms": 0.057, "formation_energy_eV_per_atom": -0.481, "structure_is_from": "the Materials Project"}], "energy_above_that_mixture_meV_per_atom": 131}, "structure": {"cell": {"a": 3.04, "c": 13.925}, "sites": [["Nb", "1a", 0, 0, 0], ["Fe", "1d", 0.5, 0.5, 0.5], ["Fe", "2h", 0.5, 0.5, 0.1079], ["Fe", "2h", 0.5, 0.5, 0.3111], ["Al", "2g", 0, 0, 0.2074], ["Al", "2g", 0, 0, 0.4035]], "relaxed_in": "r²SCAN", "before_relaxation": {"source": "a calculated one from the Alexandria database", "space_group": "P4/mmm", "cell": {"a": 2.943, "c": 14.332}, "sites": [["Nb", "1a", 0, 0, 0], ["Fe", "1d", 0.5, 0.5, 0.5], ["Fe", "2h", 0.5, 0.5, 0.1047], ["Fe", "2h", 0.5, 0.5, 0.3048], ["Al", "2g", 0, 0, 0.2072], ["Al", "2g", 0, 0, 0.4017]]}}, "notes_on_the_results": {"notes": ["In its magnetic order, a distortion strains the crystal by up to 1.9%, which is averaged out in the structure that is given."]}, "run_times": {"relaxation_and_ground_state": ["The learned potential PET-OMat, first guess at the structure, which DFT may not use (10 atoms): 7 s on 4 vCPUs (Intel Xeon).", "r²SCAN single point, 3 runs (10 atoms, spin-polarised): from 42 s (288 k-points, light settings) to 2.1 min (72 k-points) on 4 vCPUs (AMD EPYC), summing to 3.5 min.", "r²SCAN relaxation, 10 runs (spin-polarised): from 13 s (10 atoms, 324 k-points, 7 steps) to 38 s (20 atoms, 144 k-points, 7 steps) on 16 vCPUs (AMD EPYC), summing to 4.2 min.", "r²SCAN relaxation (10 atoms, 288 k-points, 7 steps): 17 s on 4 vCPUs (AMD EPYC).", "r²SCAN single point, 17 runs (10 atoms): from 7 s (324 k-points, light settings) to 36 s (676 k-points, spin-polarised) on 4 vCPUs (AMD EPYC), summing to 4.8 min.", "r²SCAN single point, 25 runs (20 atoms, spin-polarised): from 10 s (162 k-points, light settings) to 39 s (336 k-points) on 16 vCPUs (AMD EPYC), summing to 7.6 min.", "r²SCAN single point with band energies (20 atoms, 384 k-points, bands at 181 k-points, spin-polarised): 82 s on 16 vCPUs (AMD EPYC).", "Together these used 4.1 vCPU-hours."]}}